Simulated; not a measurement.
{"formula": "Y2NbPt3Si4", "space_group": "P-4m2", "property": "electric field gradients and quadrupole couplings", "method": {"name": "r²SCAN", "program": "dft", "known_error": "These runs use the DFT code's usual PAW data, as the ground state did."}, "notes": ["The gradients are for atoms at rest. Vzz is the tensor's principal value of largest size. A coupling is the size of eQVzz/h, for the isotope's tabulated quadrupole moment Q (Stone, IAEA, INDC(NDS)-0833, 2021). A site's number counts its element's sites in the structure's order.", "Spin–orbit coupling is left out, which can move the gradients at and beside Pt. In our tests it moved some heavy elements' by next to nothing, and Bi's in Bi₂Se₃ by over half.", "The gradients are those of the magnetic state, whose order, uneven filling of the orbitals or slight distortion can give a site a gradient or an asymmetry that the structure's symmetry forbids. Where it makes a site's atoms differ, the largest is given. An NQR line leaves out the hyperfine field of that order, which would split it."], "caution": "Some of these results are doubtful; see the notes after them.", "values": {"sites": {"Y": {"Vzz_1e21_V_per_m2": -1.93, "asymmetry": 0.8}, "Nb": {"Vzz_1e21_V_per_m2": -0.64, "asymmetry": 0.0, "isotope": "93Nb", "quadrupole_coupling_size_MHz": 4.96, "highest_NQR_line_MHz": 0.827}, "Pt1": {"Vzz_1e21_V_per_m2": 22.2, "asymmetry": 0.0, "Vzz_axis": "along c"}, "Pt2": {"Vzz_1e21_V_per_m2": -4.19, "asymmetry": 0.81, "Vzz_axis": "at right angles to c"}, "Si1": {"Vzz_1e21_V_per_m2": -2.35, "asymmetry": 0.0}, "Si2": {"Vzz_1e21_V_per_m2": -2.52, "asymmetry": 0.0}, "Si3": {"Vzz_1e21_V_per_m2": 3.47, "asymmetry": 0.89}}}, "structure": {"cell": {"a": 4.151, "c": 10.276}, "sites": [["Y", "2g", 0, 0.5, 0.2611], ["Nb", "1a", 0, 0, 0], ["Pt", "1b", 0.5, 0.5, 0], ["Pt", "2g", 0, 0.5, 0.6202], ["Si", "1c", 0.5, 0.5, 0.5], ["Si", "1d", 0, 0, 0.5], ["Si", "2g", 0, 0.5, 0.8546]], "relaxed_in": "r²SCAN", "starting_structure": "a calculated one from the Alexandria database"}, "ground_state": {"method": "r²SCAN", "program": "dft", "energy_above_hull_meV_per_atom": 65, "magnetic_order": "antiferromagnetic", "kind_of_order_is_decided_in_this_method": false}, "notes_on_the_results": {"notes": ["By Löwdin's projections in the DFT code, Pt1's d orbitals hold 8.91 electrons, and dxy + dx²−y² − (dxz + dyz)/2 − dz² is −0.06, with z along the axis of Vzz; Pt2's d orbitals hold 8.94 electrons, and dxy + dx²−y² − (dxz + dyz)/2 − dz² is +0.03, with z along the axis of Vzz. These counts move charge from anions to cations, so they compare only between sites with like neighbours, and to about 0.03 electron. A positive imbalance makes Vzz more positive, but uneven p orbitals, which aren't counted, often outweigh it.", "The gradient at Pt1 and Pt2 is what is left of large parts that cancel.", "At Y, Nb, Si1, Si2 and Si3, a coarser mesh of k-points may change the gradient by up to a quarter, or by 0.04 × 10²¹ V/m² where it is small.", "We haven't compared a gradient at Pt1 and Pt2 with measurement, so the known error doesn't cover it.", "Where the asymmetry is near 1, Vzz's sign and axis say little.", "The remaining notes are on the crystal's structure and ground state.", "The magnetic order is undecided, since the lowest states are too close to rank with confidence. Only some starts reach its moments, and DFT often gives such a metal moments that the real one lacks, so this one's may not be real."]}, "run_times": {"this_property": ["r²SCAN single point with electric field gradients (20 atoms, 512 k-points, spin-polarised): 2.2 min on 16 vCPUs (Intel Xeon).", "r²SCAN single point with electric field gradients on a coarser k-mesh as a check (20 atoms, 288 k-points, spin-polarised): 2.2 min on 4 vCPUs (Intel Xeon).", "r²SCAN single point (20 atoms, 288 k-points, spin-polarised): 43 s on 16 vCPUs (AMD EPYC).", "Together these used 56 vCPU-minutes."]}}